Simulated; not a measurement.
{"formula": "Sr3Pd8Cu", "space_group": "R3m", "property": "electric field gradients and quadrupole couplings", "method": {"name": "r²SCAN", "program": "our DFT code", "known_error": "In our tests on 74 crystals, 83 quadrupole couplings of various elements lay typically 10% from the measured ones, and within 25% four times in five, though small ones can be far off."}, "notes": ["The gradients are for atoms at rest. Vzz is the tensor's principal value of largest size. A coupling is the size of eQVzz/h, for the isotope's tabulated quadrupole moment Q (Stone, IAEA, INDC(NDS)-0833, 2021). A site's number counts its element's sites in the structure's order."], "caution": "Some of these results are doubtful; see the notes after them.", "values": {"sites": {"Sr1": {"Vzz_1e21_V_per_m2": 3.78, "asymmetry": 0.0, "isotope": "87Sr", "quadrupole_coupling_size_MHz": 27.9, "highest_NQR_line_MHz": 4.65}, "Sr2": {"Vzz_1e21_V_per_m2": 0.89, "asymmetry": 0.0, "isotope": "87Sr", "quadrupole_coupling_size_MHz": 6.53, "highest_NQR_line_MHz": 1.09}, "Sr3": {"Vzz_1e21_V_per_m2": 1.45, "asymmetry": 0.0, "isotope": "87Sr", "quadrupole_coupling_size_MHz": 10.7, "highest_NQR_line_MHz": 1.78}, "Pd1": {"Vzz_1e21_V_per_m2": -5.13, "asymmetry": 0.0, "isotope": "105Pd", "quadrupole_coupling_size_MHz": 81.8, "highest_NQR_line_MHz": 24.5}, "Pd2": {"Vzz_1e21_V_per_m2": -10.3, "asymmetry": 0.0, "isotope": "105Pd", "quadrupole_coupling_size_MHz": 164, "highest_NQR_line_MHz": 49.1}, "Pd3": {"Vzz_1e21_V_per_m2": -8.52, "asymmetry": 0.47, "isotope": "105Pd", "quadrupole_coupling_size_MHz": 136, "highest_NQR_line_MHz": 39.2}, "Pd4": {"Vzz_1e21_V_per_m2": -10.5, "asymmetry": 0.3, "isotope": "105Pd", "quadrupole_coupling_size_MHz": 168, "highest_NQR_line_MHz": 49.4}, "Cu": {"Vzz_1e21_V_per_m2": -0.69, "asymmetry": 0.0, "Vzz_axis": "along c", "isotope": "63Cu", "quadrupole_coupling_size_MHz": 3.69, "highest_NQR_line_MHz": 1.85}}}, "structure": {"cell": {"a": 5.49, "c": 26.629}, "sites": [["Sr", "3a", 0, 0, 0], ["Sr", "3a", 0, 0, 0.1301], ["Sr", "3a", 0, 0, 0.5192], ["Pd", "3a", 0, 0, 0.3174], ["Pd", "3a", 0, 0, 0.8181], ["Pd", "9b", 0.1666, 0.8334, 0.4002], ["Pd", "9b", 0.1667, 0.8333, 0.9026], ["Cu", "3a", 0, 0, 0.6533]], "relaxed_in": "r²SCAN", "starting_structure": "a calculated one from the Alexandria database"}, "ground_state": {"method": "r²SCAN", "program": "our DFT code", "energy_above_hull_meV_per_atom": 83, "magnetic_order": "none"}, "notes_on_the_results": {"notes": ["By Löwdin's projections, Cu's d orbitals hold 9.84 electrons, and dxy + dx²−y² − (dxz + dyz)/2 − dz² is +0.02, with z along the axis of Vzz. These counts move charge from anions to cations, so they compare only between sites with like neighbours, and to about 0.03 electron. A positive imbalance makes Vzz more positive, but uneven p orbitals, which aren't counted, often outweigh it.", "The gradient at Pd1, Pd2, Pd3 and Pd4 is what is left of large parts that cancel. In our repeats of gradients over 0.3 × 10²¹ V/m² that passed our other checks, our DFT code's and VASP's sizes differed by over a quarter at 3 of 36 sites of Pd and 12 of 55 of Pt.", "At Sr1, Sr2, Sr3, Pd1, Pd2, Pd3 and Pd4, a coarser mesh of k-points may change the gradient by up to a quarter, or by 0.04 × 10²¹ V/m² where it is small."]}, "run_times": {"this_property": ["Our DFT code, r²SCAN single point with electric field gradients (12 atoms, 864 k-points): 25 s on 16 vCPUs (AMD EPYC).", "Our DFT code, r²SCAN single point with electric field gradients (12 atoms, 500 k-points): 95 s on 4 vCPUs (Intel Xeon).", "Our DFT code, r²SCAN single point (12 atoms, 500 k-points): 59 s on 4 vCPUs (AMD EPYC).", "Together these used 17 vCPU-minutes."]}}